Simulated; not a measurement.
{"formula": "CsRbH2", "space_group": "P4/mmm", "property": "effective masses", "method": {"name": "r²SCAN+rVV10 without spin–orbit coupling or phonons, as the bare bands' conductivity masses, averaged over each edge's carriers at 300 K", "program": "The DFT code and BoltzTraP2 26.3.1", "known_error": "In our tests against HSE06 with spin–orbit coupling, r²SCAN's mean masses were 8% off for the electrons of 12 semiconductors and 13% off for the holes of nine, which were mostly too light."}, "notes": ["A carrier's mass is the harmonic mean over directions.", "The distance to the next band is the least at one k-point, among the states within 0.1 eV of the edge.", "The remaining notes are on the crystal's structure and ground state.", "The gap in r²SCAN+rVV10 is typically 20 to 30% too narrow, by our tests."], "values": {"electron_mass_mₑ": 0.5, "electron_masses_by_direction_mₑ": {"in the ab plane": 0.51, "along c": 0.48}, "electron_density_of_states_mass_mₑ": 0.8, "effective_density_of_conduction_states_at_300_K_per_cm3": 1.8e+19, "conduction_bottom_at": "R", "distance_to_the_next_conduction_band_eV": 0.65, "hole_mass_mₑ": 0.81, "hole_masses_by_direction_mₑ": {"in the ab plane": 0.68, "along c": 1.3}, "hole_density_of_states_mass_mₑ": 1.3, "effective_density_of_valence_states_at_300_K_per_cm3": 3.6e+19, "valence_top_at": "R", "distance_to_the_next_valence_band_eV": 0.21}, "structure": {"cell": {"a": 4.344, "c": 6.153}, "sites": [["Cs", "1a", 0, 0, 0], ["Rb", "1d", 0.5, 0.5, 0.5], ["H", "1b", 0, 0, 0.5], ["H", "1c", 0.5, 0.5, 0]], "relaxed_in": "r²SCAN+rVV10", "starting_structure": "a calculated one from the Open Quantum Materials Database"}, "ground_state": {"method": "r²SCAN+rVV10", "program": "dft", "energy_above_hull_meV_per_atom": 17, "magnetic_order": "none"}, "run_times": {"this_property": ["r²SCAN+rVV10 single point with band energies, 6 runs (4 atoms, 72 k-points): from 8 s (bands at 60 k-points) to 17 s (bands at 320 k-points) on 4 vCPUs (Intel Xeon), summing to 64 s.", "BoltzTraP2, band interpolation and Boltzmann transport (4 atoms, 3 bands, 282 irreducible k-points): 12 s on 4 vCPUs (AMD EPYC).", "Together these used 5.1 vCPU-minutes."]}}